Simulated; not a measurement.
{"formula": "Hg2SnF8", "space_group": "C2/m", "property": "electric field gradients and quadrupole couplings", "method": {"name": "r²SCAN", "program": "dft", "known_error": "These runs use's own PAW data, which differ from the ground state's."}, "notes": ["The gradients are for atoms at rest. Vzz is the tensor's principal value of largest size. A coupling is the size of eQVzz/h, for the isotope's tabulated quadrupole moment Q (Stone, IAEA, INDC(NDS)-0833, 2021). A site's number counts its element's sites in the structure's order.", "Spin–orbit coupling is left out, which can move the gradients at and beside Hg and Sn. In our tests it moved some heavy elements' by next to nothing, and Bi's in Bi₂Se₃ by over half.", "We haven't compared a gradient at Hg with measurement, so the known error doesn't cover it.", "The remaining notes are on the crystal's structure and ground state.", "The gap of a halide in r²SCAN is typically 25 to 35% too narrow, by our tests.", "With spin–orbit coupling a gap in r²SCAN is usually too narrow, so it needn't be nearer the real one than the gap without."], "caution": "Some of these results are doubtful; see the notes after them.", "structure": {"cell": {"a": 9.487, "b": 7.536, "c": 4.668, "beta": 108.27}, "sites": [["Hg", "4i", 0.3437, 0, 0.6408], ["Sn", "2a", 0, 0, 0], ["F", "4i", 0.1257, 0, 0.7371], ["F", "4i", 0.4101, 0, 0.201], ["F", "8j", 0.1348, 0.1812, 0.2495]], "relaxed_in": "r²SCAN", "starting_structure": "a calculated one from the Alexandria database"}, "values": {"sites": {"Hg": {"Vzz_1e21_V_per_m2": -15.6, "asymmetry": 0.94, "Vzz_axis": "towards a neighbouring F", "isotope": "201Hg", "quadrupole_coupling_size_MHz": 146, "highest_NQR_line_MHz": 83.2}, "Sn": {"Vzz_1e21_V_per_m2": -3.58, "asymmetry": 0.09}, "F1": {"Vzz_1e21_V_per_m2": 15.8, "asymmetry": 0.03}, "F2": {"Vzz_1e21_V_per_m2": -9.74, "asymmetry": 0.22}, "F3": {"Vzz_1e21_V_per_m2": 11.8, "asymmetry": 0.55}}}, "ground_state": {"method": "r²SCAN", "program": "dft", "energy_above_hull_meV_per_atom": 6, "magnetic_order": "none"}, "notes_on_the_results": {"notes": ["Where the asymmetry is near 1, Vzz's sign and axis say little."]}, "run_times": {"this_property": ["r²SCAN single point with electric field gradients (11 atoms, 256 k-points): 35 s on 4 vCPUs (Intel Xeon)."]}}